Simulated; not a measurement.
{"formula": "Pd6AgAl", "space_group": "P4/mmm", "property": "optical response and colour of a metal", "method": {"name": "r²SCAN", "program": "dft", "known_error": "In our tests on 21 metals, its reflectance near 633 nm missed the measured one by 4 percentage points in the median, but by 19 to 28 in copper, TiN and AuAl₂, and in an earlier test by 38 in VN."}, "notes": ["The spectrum is that of independent particles, without local fields or spin–orbit coupling. The free electrons' damping isn't calculated, but taken as 0.1 eV. The transitions between bands are smeared by 0.1 eV, and their lifetimes, which would smooth peaks and dips, are left out.", "A reflectance is a flat surface's at normal incidence, and the colour is that of its mirror reflection in daylight. They and ε are means over polarisations. The film is free-standing and has that mean ε, and the sunlight is AM1.5G. The sphere is far smaller than the wavelength, and a value for a range is a mean over photon energy.", "The lowest plasmon is taken as the first energy at which ε₁ rises through zero with an ε₂ under 2, or under 5 if that zero is sharp."], "values": {"unscreened_plasma_energy_of_free_electrons_eV": 5.67, "polarisation_of_plasmon_and_onset": "none, as they are those of the mean ε", "lowest_plasmon_eV": null, "interband_onset_eV": null, "reflectance_percent": {"450 nm": 60, "550 nm": 62, "633 nm": 64, "650 nm": 64}, "permittivity_at_633_nm": {"ε1": -9.2, "ε2": 18}, "interband_ε2": {"0.5 eV": 73, "0.75 eV": 39, "1 eV": 28, "1.25 eV": 23, "1.5 eV": 21, "2 eV": 17, "3 eV": 9.0, "5 eV": 5.3}, "plasmonic_quality_−ε1/ε2_at_633_nm": 0.51, "colour_CIELAB": {"L*": 83, "a*": 0, "b*": 3, "C*": 3}, "sunlight_absorbed_by_an_opaque_piece_percent": 31, "daylight_through_a_10_nm_film_percent": 26, "width_of_hyperbolic_range_eV": 0.0, "absorption_of_a_small_sphere_in_water_um2_per_um3": {"400 to 700 nm": 20, "700 to 1350 nm": 4.7}, "mean_interband_ε2_from_800_to_2500_nm": 33}, "structure": {"cell": {"a": 3.964, "c": 7.626}, "sites": [["Pd", "1a", 0, 0, 0], ["Pd", "1b", 0, 0, 0.5], ["Pd", "4i", 0, 0.5, 0.2614], ["Ag", "1c", 0.5, 0.5, 0], ["Al", "1d", 0.5, 0.5, 0.5]], "relaxed_in": "r²SCAN", "starting_structure": "a calculated one from the Alexandria database"}, "ground_state": {"method": "r²SCAN", "program": "dft", "energy_above_hull_meV_per_atom": 43, "magnetic_order": "none"}, "notes_on_the_results": {"notes": ["The free electrons' plasma energy is 5.67 eV (5.6 across c and 5.8 along c). The mean ε₁ first rises through zero at 7.10 eV, but with an ε₂ of 2.8 that is too damped to count as a plasmon. With such a loss a zero counts only if its width is under a fifth of its energy, and this one's width is more than that energy. The mean ε has no plasmon up to 24 eV.", "The mean ε₂ of the transitions between bands is already over 1 at 0.3 eV, the lowest energy that is looked at, so no onset is given.", "At 633 nm, depending on the polarisation, it reflects 62% across c and 66% along c, a contrast of 4 points.", "The absorption of a small sphere of it in water has no strong, clear peak between 0.5 and 5 eV, but rises to 91 μm² per μm³ by 5 eV. The sphere's plasmon needs ε₁ near −3.5 and a small ε₂."]}, "run_times": {"this_property": ["r²SCAN single point with independent-particle optics (8 atoms, 486 k-points, 134 bands, k·p interpolation between the k-points): 53 s on 4 vCPUs (AMD EPYC)."]}}